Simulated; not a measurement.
{"formula": "Ba2Ir12Si7", "space_group": "P-6", "property": "plasma frequency and Fermi velocity", "method": {"name": "r²SCAN", "program": "The DFT code and BoltzTraP2 26.3.1", "known_error": "In our tests on 28 metals, its plasma frequencies missed the measured ones by 13% in the median and were mostly too high, most of all in the magnets Fe and FeSn, at 1.7 and 2.6 times the measured."}, "notes": ["BoltzTraP2 interpolated the bands from 493 irreducible k-points. The sums over the Fermi surface are at 300 K, without spin–orbit coupling. The plasma frequency is Drude's, unscreened. All electrons are taken to have one mean free path λ, which isn't calculated. Correlations that make electrons heavier are left out."], "values": {"plasma_frequency_eV": 2.1, "rms_fermi_velocity_1e5_m_per_s": 2.62, "resistivity_times_mean_free_path_1e-16_ohm_m2": 31.2, "lowest_plasma_frequency_eV": 1.58, "highest_plasma_frequency_eV": 2.86, "resistivity_times_mean_free_path_along_best_axis_1e-16_ohm_m2": 17.3, "resistivity_times_mean_free_path_along_worst_axis_1e-16_ohm_m2": 52.1}, "structure": {"cell": {"a": 9.861, "c": 3.912}, "sites": [["Ba", "1a", 0, 0, 0], ["Ba", "1d", "1/3", "2/3", 0.5], ["Ir", "3j", 0.1023, 0.3924, 0], ["Ir", "3j", 0.4004, 0.2154, 0], ["Ir", "3k", 0.0507, 0.7689, 0.5], ["Ir", "3k", 0.5364, 0.0974, 0.5], ["Si", "1e", "2/3", "1/3", 0], ["Si", "3j", 0.0652, 0.6243, 0], ["Si", "3k", 0.2727, 0.0407, 0.5]], "relaxed_in": "r²SCAN", "starting_structure": "a calculated one from the Alexandria database"}, "ground_state": {"method": "r²SCAN", "program": "dft", "energy_above_hull_meV_per_atom": 72, "magnetic_order": "none"}, "notes_on_the_results": {"notes": ["The plasma frequency is 1.58 eV in the ab plane and 2.86 along c, with a root mean square of 2.10. On their own k-mesh, these sums have 0.38 states per eV and atom at the Fermi level.", "The resistivity times λ is 52.1 × 10⁻¹⁶ Ω m² in the ab plane and 17.3 along c, with a harmonic mean of 31.2."]}, "run_times": {"this_property": ["r²SCAN single point with band energies, 7 runs (21 atoms, 160 k-points): from 34 s (bands at 35 k-points) to 3.6 min (bands at 493 k-points) on 16 vCPUs (Intel Xeon), summing to 12 min.", "BoltzTraP2, band interpolation and Boltzmann transport, 4 runs (21 atoms, 7 bands): from 3 s (35 irreducible k-points) to 4 s (493 irreducible k-points) on 4 vCPUs (AMD EPYC), summing to 13 s.", "Together these used 3.2 vCPU-hours."]}}